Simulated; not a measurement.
{"material": "amorphous SiO₂/largely crystalline HfO₂ with an oxide layer of 75% P and 25% Ti", "family": "dipole layers between amorphous silica and largely crystalline hafnia", "design": {"dopant": "P", "codopant": "Ti", "share": 25}, "added_cations_1e14_per_cm2": {"P": 5.44, "Ti": 1.81}, "method": "Learned potentials made this structure. NEP89 quenched the two films, and PET-MAD relaxed them, and then, with every mass set to 25 u, melted the middle of the stack at 5000 K, held it at 3200 K for 4.5 ps, cooled it to 1400 K in 9 ps and then to 100 K, and relaxed it. r²SCAN at 500 eV (PAW, Γ point, dipole correction) then relaxed it for up to 12 steps, towards 0.12 eV/Å. Atoms tagged 0 stayed where the potentials put them, and those tagged 2 moved as one body. The undoped stacks' and crystalline oxides' values were calculated beforehand in the DFT code, with the same PAW files. A threshold shift is the vacuum step of a blank, which is the same stack with a layer of HfO₂, less this stack's. Each film's order is measured by the strongest Bragg peak of its outermost 12 cations, which is 1 in a perfect crystal. With only that many atoms, even a glass has a sizeable peak by chance. They are mostly atoms that are held during the melt, so either film can be less ordered nearer the layer. A cell counts only if a chain of bonds to oxygen joins the silica to the hafnia. By our own rule, a bond is within 1.25 times the sum of two covalent radii, or 3.1 Å for Ag, Cd, Hg, Tl, Pb, Bi and Po. This test wasn't applied to the blank's cells, or to those of the check against measurements. In trials with P alone, no chain of bonds joined the silica to the hafnia in 3 of 16 cells. The shift of such a cell is that of two separate faces with the oxide between them, and not of a bonded gate stack.", "check_against_measurements": "This method missed its check: for six elements, differences between mean shifts were 0.32 V off, where 0.25 was allowed and predicting no change gives 0.44. That supports a large change's direction, and not its size. The other quantities are unchecked. No measured shift was compared for P. Measured with Ti alone, in other stacks: about +0.25 V for 1 nm of its oxide (Maeng et al., Applied Physics Letters 96, 082905, 2010).", "limits": "There is no silicon channel, gate metal or fixed charge, and the layer was put at the interface by hand. The potentials have no explicit long-range electrostatics. PET-MAD's energies favour large dipoles more than r²SCAN's do, so it probably exaggerates differences between layers. The slab's free faces can set its gap. The melt's height is fixed by an assumed volume for each oxide, which the added thickness mostly repeats.", "zero_of_the_shifts": "The blank only adds HfO₂ to HfO₂, which should shift nothing, yet its vacuum step lies 0.26 ± 0.05 V from that of the stack with no layer, for an unknown cause. So the zero of these shifts is unsure by about that much, and those from the blank were mostly more negative than the measured ones.", "threshold_shift_of_all_cells_V": {"mean": -0.419, "standard_error": 0.09, "cells": 112, "mean_from_the_stack_with_no_layer": -0.178}, "r2SCAN": {"vacuum_step_hafnia_less_silica_eV": -1.423, "slab_gap_eV": 2.922, "highest_filled_state_shares": {"O": 0.94, "Si": 0.01, "Hf": 0.0, "P": 0.04, "Ti": 0.01}, "lowest_empty_state_shares": {"O": 0.18, "Si": 0.0, "Hf": 0.0, "P": 0.02, "Ti": 0.8}, "threshold_shift_V": -0.221, "largest_force_left_eV_per_angstrom": 1.088, "dopants": {"P": {"effective_coordination_number": 3.89, "oxygen_bond_angstrom": 1.539, "share_of_its_oxygens_on_Si": 0.3, "share_of_its_oxygens_on_Hf": 0.26}, "Ti": {"effective_coordination_number": 4.37, "oxygen_bond_angstrom": 1.891, "share_of_its_oxygens_on_Si": 0.1, "share_of_its_oxygens_on_Hf": 0.3}}, "strongest_Bragg_peak_of_the_outermost": {"Hf": 1.0, "Si": 0.57}, "fewest_bonds_to_cut_to_part_the_films": 3, "Si_O_Si_bridges": 44, "oxygens_on_one_Si": 8, "O_O_bonds": 0}, "structure_from_the_learned_potentials": {"cell_angstrom": [10.5, 10.5, 30.0], "elements": "O O O O O O Si Si Si O O O Si O Si Si Si Si O O O O O Si O O O Si O O Si O O O Si O O O Si O O Si O O O O O Si Si O Si O O O O O Si O O Si O Si O Si Si Si O O Si O O O O Hf Hf O Hf Hf O O Hf O O O Hf O O O O O O O Hf O Hf O O O O O Hf Hf O O O Hf Hf Hf O Hf O Hf O O O Hf O Hf O O O O O Hf O O O O O Hf O O Hf O Hf O O O Hf O O Hf Hf O O O O O O O P O O O O P O O O Ti O P P O O P P Ti O O O", "tags": "110011000000110100011000011101011011011011000001000010111000010101010111122221121222212121222121212221222112111121121212212111122212111111112212111111111111111111111111111", "positions_angstrom": [[1.016, 4.938, 12.213], [3.083, 5.42, 10.586], [2.245, 6.961, 6.032], [9.739, 0.756, 5.245], [0.785, 1.089, 11.185], [6.596, 0.004, 10.557], [4.377, 3.445, 6.813], [8.325, 4.834, 6.594], [2.793, 5.748, 6.96], [3.972, 4.904, 6.181], [1.731, 2.239, 8.883], [9.006, 8.667, 5.573], [3.428, 1.542, 14.985], [4.398, 8.578, 13.212], [6.05, 4.673, 8.821], [6.732, 1.077, 11.786], [5.438, 9.182, 6.65], [8.047, 7.608, 6.37], [8.058, 1.578, 7.016], [2.772, 2.643, 11.174], [3.905, 7.881, 10.612], [2.16, 9.079, 7.783], [0.265, 2.458, 6.822], [9.608, 6.411, 8.605], [4.755, 3.789, 8.374], [7.086, 4.027, 9.885], [2.579, 6.919, 12.674], [0.819, 10.003, 11.361], [3.973, 8.956, 5.974], [8.783, 4.583, 11.992], [6.451, 1.424, 6.894], [7.803, 2.279, 11.652], [3.676, 4.547, 12.968], [10.213, 9.863, 7.452], [10.196, 4.839, 11.241], [0.162, 3.502, 10.425], [1.187, 9.284, 5.375], [5.507, 6.031, 9.528], [3.849, 1.555, 11.702], [9.506, 5.06, 7.706], [9.788, 5.985, 10.155], [2.542, 5.41, 12.11], [5.422, 9.258, 8.293], [1.712, 4.614, 7.432], [3.032, 2.526, 6.7], [6.487, 8.022, 6.243], [5.645, 2.652, 6.182], [3.968, 6.49, 9.741], [9.346, 2.083, 6.156], [3.34, 6.514, 8.273], [2.411, 8.58, 6.247], [6.914, 4.845, 7.44], [6.972, 0.308, 13.163], [8.411, 7.38, 7.979], [0.591, 9.379, 9.918], [5.281, 6.287, 13.636], [1.335, 2.399, 10.425], [0.404, 7.352, 8.376], [8.251, 6.157, 5.657], [1.647, 2.975, 7.454], [6.047, 0.08, 6.09], [3.248, 8.241, 12.063], [5.942, 1.275, 8.427], [7.449, 3.85, 11.453], [10.173, 9.781, 5.831], [5.428, 0.059, 9.403], [8.738, 3.546, 5.672], [4.079, 0.444, 10.384], [0.667, 8.96, 8.396], [5.38, 1.999, 11.85], [2.239, 9.49, 11.983], [3.424, 1.46, 13.346], [2.0, 1.524, 21.057], [2.045, 4.348, 23.222], [9.042, 4.342, 23.228], [0.293, 0.206, 22.931], [0.298, 6.931, 24.324], [7.305, 7.99, 20.577], [5.574, 9.262, 21.055], [7.296, 5.457, 22.944], [9.256, 10.425, 19.233], [7.296, 0.208, 22.938], [5.548, 5.788, 24.755], [0.278, 2.928, 22.74], [3.794, 1.678, 24.323], [7.96, 8.367, 12.672], [2.043, 0.538, 24.741], [0.156, 4.074, 19.082], [5.542, 2.976, 24.708], [2.028, 9.204, 21.148], [2.053, 8.231, 24.687], [3.812, 8.18, 22.735], [0.289, 1.68, 24.323], [8.967, 6.772, 20.986], [3.803, 6.933, 24.323], [7.391, 9.514, 19.085], [9.049, 8.228, 24.701], [3.815, 5.91, 19.41], [2.049, 5.791, 24.747], [2.037, 2.978, 24.69], [5.548, 9.593, 23.219], [0.249, 7.847, 20.655], [9.045, 0.533, 24.748], [3.798, 0.208, 22.929], [5.553, 8.23, 24.698], [7.265, 2.729, 20.678], [5.386, 10.28, 19.265], [5.548, 4.342, 23.231], [5.669, 6.752, 20.805], [3.76, 2.545, 20.604], [2.092, 4.011, 20.858], [5.723, 5.286, 19.265], [5.54, 0.533, 24.746], [0.405, 1.235, 19.163], [1.916, 6.706, 20.777], [7.292, 1.679, 24.33], [8.825, 1.522, 20.396], [9.044, 9.592, 23.221], [5.773, 1.472, 20.51], [9.051, 5.786, 24.752], [3.802, 2.929, 22.742], [0.316, 9.188, 19.163], [3.8, 5.455, 22.939], [1.955, 0.002, 19.619], [3.788, 8.806, 19.11], [5.458, 4.026, 20.957], [10.239, 7.14, 12.912], [9.036, 2.976, 24.706], [7.29, 2.926, 22.745], [2.046, 9.597, 23.215], [9.082, 9.357, 21.028], [0.295, 5.454, 22.938], [3.778, 7.583, 20.687], [3.728, 0.844, 19.479], [0.341, 2.725, 20.571], [9.073, 4.043, 21.14], [7.39, 3.98, 19.116], [5.03, 4.622, 17.314], [1.798, 5.455, 19.047], [7.354, 6.543, 18.981], [0.292, 8.179, 22.738], [7.301, 6.933, 24.33], [9.001, 5.331, 19.535], [7.302, 8.177, 22.74], [5.914, 1.171, 17.669], [4.7, 0.598, 15.409], [1.933, 0.99, 15.397], [3.961, 7.439, 15.499], [1.786, 9.003, 15.692], [5.559, 3.856, 14.528], [5.748, 0.198, 16.513], [2.328, 10.283, 17.544], [0.042, 6.542, 19.02], [7.083, 10.444, 15.843], [3.668, 3.148, 18.651], [5.187, 4.701, 13.409], [5.125, 9.444, 17.182], [6.135, 4.573, 12.176], [10.094, 9.619, 12.315], [3.122, 8.42, 17.059], [9.272, 9.004, 14.519], [1.32, 10.337, 16.314], [9.463, 8.364, 13.073], [2.44, 4.65, 17.203], [6.23, 8.198, 14.819], [4.916, 7.628, 14.362], [3.721, 3.829, 17.252], [7.498, 9.454, 14.225], [3.631, 2.821, 16.036], [2.239, 7.189, 17.768], [10.412, 0.082, 16.705]]}, "structure_after_r2SCAN": {"cell_angstrom": [10.5, 10.5, 30.0], "elements": "O O O O O O Si Si Si O O O Si O Si Si Si Si O O O O O Si O O O Si O O Si O O O Si O O O Si O O Si O O O O O Si Si O Si O O O O O Si O O Si O Si O Si Si Si O O Si O O O O Hf Hf O Hf Hf O O Hf O O O Hf O O O O O O O Hf O Hf O O O O O Hf Hf O O O Hf Hf Hf O Hf O Hf O O O Hf O Hf O O O O O Hf O O O O O Hf O O Hf O Hf O O O Hf O O Hf Hf O O O O O O O P O O O O P O O O Ti O P P O O P P Ti O O O", "tags": "110011000000110100011000011101011011011011000001000010111000010101010111122221121222212121222121212221222112111121121212212111122212111111112212111111111111111111111111111", "positions_angstrom": [[1.056, 4.879, 12.232], [3.121, 5.39, 10.586], [2.245, 6.961, 6.032], [9.739, 0.756, 5.245], [0.753, 1.079, 11.185], [6.599, -0.062, 10.534], [4.377, 3.445, 6.813], [8.325, 4.834, 6.594], [2.793, 5.748, 6.96], [3.972, 4.904, 6.181], [1.731, 2.239, 8.883], [9.006, 8.667, 5.573], [3.444, 1.385, 14.627], [4.337, 8.608, 13.14], [6.05, 4.673, 8.821], [6.756, 1.014, 11.757], [5.438, 9.182, 6.65], [8.047, 7.608, 6.37], [8.058, 1.578, 7.016], [2.787, 2.64, 11.1], [3.899, 7.862, 10.576], [2.16, 9.079, 7.783], [0.265, 2.458, 6.822], [9.608, 6.411, 8.605], [4.755, 3.789, 8.374], [7.095, 3.985, 9.852], [2.552, 6.896, 12.644], [0.749, 9.984, 11.352], [3.973, 8.956, 5.974], [8.77, 4.526, 11.986], [6.451, 1.424, 6.894], [7.839, 2.202, 11.605], [3.713, 4.525, 12.979], [10.213, 9.863, 7.452], [10.193, 4.88, 11.289], [0.164, 3.529, 10.446], [1.187, 9.284, 5.375], [5.526, 6.029, 9.531], [3.88, 1.511, 11.487], [9.506, 5.06, 7.706], [9.768, 5.943, 10.126], [2.571, 5.37, 12.105], [5.422, 9.258, 8.293], [1.712, 4.614, 7.432], [3.032, 2.526, 6.7], [6.487, 8.022, 6.243], [5.645, 2.652, 6.182], [3.982, 6.468, 9.731], [9.346, 2.083, 6.156], [3.34, 6.514, 8.273], [2.411, 8.58, 6.247], [6.914, 4.845, 7.44], [7.009, 0.247, 13.153], [8.411, 7.38, 7.979], [0.432, 9.383, 9.911], [5.301, 6.336, 13.351], [1.31, 2.405, 10.423], [0.404, 7.352, 8.376], [8.251, 6.157, 5.657], [1.647, 2.975, 7.454], [6.047, 0.08, 6.09], [3.195, 8.216, 11.996], [5.942, 1.275, 8.427], [7.469, 3.773, 11.412], [10.173, 9.781, 5.831], [5.456, 0.034, 9.364], [8.738, 3.546, 5.672], [4.074, 0.411, 10.24], [0.667, 8.96, 8.396], [5.406, 1.937, 11.747], [2.2, 9.453, 11.85], [3.428, 1.188, 13.039], [0.909, 1.121, 20.294], [0.971, 3.892, 22.543], [7.968, 3.886, 22.549], [-0.781, -0.249, 22.252], [-0.776, 6.476, 23.644], [6.223, 7.494, 19.954], [4.421, 8.793, 20.419], [6.222, 5.001, 22.264], [8.03, 10.032, 18.668], [6.222, -0.248, 22.258], [4.474, 5.332, 24.076], [-0.796, 2.472, 22.06], [2.72, 1.223, 23.644], [7.869, 8.449, 12.4], [0.969, 0.083, 24.061], [-0.935, 3.677, 18.419], [4.468, 2.52, 24.029], [1.014, 8.827, 20.342], [0.979, 7.776, 24.008], [2.738, 7.725, 22.056], [-0.785, 1.224, 23.643], [7.93, 6.344, 20.322], [2.729, 6.478, 23.644], [6.28, 9.008, 18.582], [7.975, 7.773, 24.021], [2.708, 5.455, 18.9], [0.975, 5.336, 24.067], [0.963, 2.522, 24.01], [4.474, 9.138, 22.54], [-0.839, 7.466, 19.932], [7.971, 0.078, 24.069], [2.724, -0.248, 22.25], [4.479, 7.774, 24.019], [6.145, 2.289, 19.99], [4.353, 9.923, 18.732], [4.474, 3.887, 22.552], [4.59, 6.287, 20.223], [2.729, 2.128, 19.932], [1.068, 3.569, 20.064], [4.646, 4.871, 18.671], [4.466, 0.077, 24.067], [-0.784, 0.855, 18.414], [0.814, 6.331, 20.103], [6.218, 1.224, 23.651], [7.768, 1.11, 19.9], [7.97, 9.137, 22.542], [4.589, 1.019, 20.081], [7.977, 5.33, 24.073], [2.728, 2.473, 22.063], [-0.87, 8.849, 18.446], [2.726, 5.0, 22.259], [0.782, -0.331, 18.841], [3.081, 8.218, 18.278], [4.429, 3.585, 20.386], [10.009, 6.911, 12.424], [7.962, 2.521, 24.027], [6.216, 2.471, 22.066], [0.972, 9.142, 22.536], [8.023, 8.93, 20.405], [-0.779, 4.998, 22.258], [2.729, 7.174, 20.012], [2.634, 0.513, 18.635], [-0.776, 2.31, 19.868], [7.978, 3.619, 20.457], [6.314, 3.588, 18.485], [3.955, 4.836, 16.658], [0.717, 5.048, 18.423], [6.278, 6.135, 18.362], [-0.782, 7.723, 22.058], [6.227, 6.478, 23.651], [7.926, 4.925, 18.852], [6.228, 7.722, 22.061], [5.749, 0.924, 17.668], [4.963, 0.97, 15.138], [2.176, 0.534, 15.105], [3.869, 7.236, 15.25], [1.531, 8.64, 14.822], [5.656, 4.06, 14.566], [5.599, 0.186, 16.313], [1.413, 9.562, 16.929], [-1.024, 6.167, 18.321], [7.015, 10.283, 15.898], [3.541, 2.921, 18.04], [5.236, 4.728, 13.358], [4.578, 9.595, 16.612], [6.126, 4.449, 12.122], [10.146, 9.499, 12.437], [2.392, 7.836, 16.465], [9.092, 8.347, 14.419], [1.044, 9.97, 15.435], [9.332, 8.156, 12.848], [1.525, 3.862, 16.87], [6.16, 8.157, 14.718], [4.868, 7.579, 14.195], [3.029, 3.628, 16.706], [7.517, 9.345, 14.187], [3.226, 2.812, 15.406], [1.336, 6.607, 16.935], [10.213, 0.063, 15.282]]}, "notes_on_the_results": {"note": "This is one small cell. Its step scatters from cell to cell by 0.6 to 1.2 V, depending on the layer, so only the mean of many is a prediction. A state's shares are as the DFT code divides it among the atoms, and another division would give other shares. In 32 of the 112 cells in the mean, cutting 3 bonds or fewer would part the two films. The other 80 have a mean shift of −0.44 ± 0.11 V."}, "run_times": ["melt and quench of 2 cells with the learned potential PET-MAD, 64 runs (171 atoms): 2,286 to 6,537 s each on 4 vCPUs (AMD EPYC, Intel Xeon).", "r²SCAN relaxation, 127 runs (171 atoms): 95 to 1,172 s each on 16 vCPUs (AMD EPYC, Intel Xeon).", "HSE06 single point, 3 runs (171 atoms): 509 to 821 s each on 16 vCPUs (AMD EPYC, Intel Xeon)."]}